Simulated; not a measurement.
{"formula": "ZrAu4", "space_group": "Pnma", "property": "electric field gradients and quadrupole couplings", "method": {"name": "r²SCAN", "program": "dft", "known_error": "These runs use's own PAW data, which differ from the ground state's."}, "notes": ["The gradients are for atoms at rest. Vzz is the tensor's principal value of largest size. A coupling is the size of eQVzz/h, for the isotope's tabulated quadrupole moment Q (Stone, IAEA, INDC(NDS)-0833, 2021). A site's number counts its element's sites in the structure's order.", "Spin–orbit coupling is left out, which can move the gradients at and beside Au. In our tests it moved some heavy elements' by next to nothing, and Bi's in Bi₂Se₃ by over half."], "caution": "Some of these results are doubtful; see the notes after them.", "structure": {"cell": {"a": 5.073, "b": 4.926, "c": 14.461}, "sites": [["Zr", "4c", 0.1563, 0.25, 0.0982], ["Au", "4c", 0.1564, 0.25, 0.2985], ["Au", "4c", 0.1611, 0.25, 0.4996], ["Au", "4c", 0.1607, 0.25, 0.8991], ["Au", "4c", 0.1769, 0.25, 0.6965]], "relaxed_in": "r²SCAN", "starting_structure": "a calculated one from the Materials Project"}, "values": {"sites": {"Zr": {"Vzz_1e21_V_per_m2": -1.58, "asymmetry": 0.58, "isotope": "91Zr", "quadrupole_coupling_size_MHz": 6.73, "highest_NQR_line_MHz": 1.91}, "Au1": {"Vzz_1e21_V_per_m2": -5.77, "asymmetry": 0.61, "Vzz_axis": "along a", "isotope": "197Au", "quadrupole_coupling_size_MHz": 76.3, "highest_NQR_line_MHz": 40.5}, "Au2": {"Vzz_1e21_V_per_m2": -4.71, "asymmetry": 0.72, "Vzz_axis": "along c (towards a neighbouring Au)", "isotope": "197Au", "quadrupole_coupling_size_MHz": 62.3, "highest_NQR_line_MHz": 33.8}, "Au3": {"Vzz_1e21_V_per_m2": -6.84, "asymmetry": 0.11, "Vzz_axis": "along a", "isotope": "197Au", "quadrupole_coupling_size_MHz": 90.5, "highest_NQR_line_MHz": 45.3}, "Au4": {"Vzz_1e21_V_per_m2": 5.78, "asymmetry": 0.57, "Vzz_axis": "along b", "isotope": "197Au", "quadrupole_coupling_size_MHz": 76.4, "highest_NQR_line_MHz": 40.2}}}, "ground_state": {"method": "r²SCAN", "program": "dft", "energy_above_hull_meV_per_atom": 0, "magnetic_order": "none"}, "notes_on_the_results": {"notes": ["By Löwdin's projections in the DFT code, Au1's d orbitals hold 9.65 electrons, and dxy + dx²−y² − (dxz + dyz)/2 − dz² is +0.04, with z along the axis of Vzz; Au3's d orbitals hold 9.65 electrons, and dxy + dx²−y² − (dxz + dyz)/2 − dz² is −0.01, with z along the axis of Vzz; Au4's d orbitals hold 9.71 electrons, and dxy + dx²−y² − (dxz + dyz)/2 − dz² is +0.05, with z along the axis of Vzz. These counts move charge from anions to cations, so they compare only between sites with like neighbours, and to about 0.03 electron. A positive imbalance makes Vzz more positive, but uneven p orbitals, which aren't counted, often outweigh it.", "The gradient at Au1, Au2, Au3 and Au4 is less sure than the known error says. Those of linear gold(I) were 11 to 38% too small, and those of square-planar gold(III) up to 1.9 mm/s off, most of all where the measured one is near zero.", "At Zr, a coarser mesh of k-points may change the gradient by up to a quarter, or by 0.04 × 10²¹ V/m² where it is small."]}, "run_times": {"this_property": ["r²SCAN single point with electric field gradients (20 atoms, 486 k-points): 66 s on 16 vCPUs (Intel Xeon).", "r²SCAN single point with electric field gradients on a coarser k-mesh as a check (20 atoms, 270 k-points): 1.8 min on 4 vCPUs (Intel Xeon).", "r²SCAN single point (20 atoms, 270 k-points): 30 s on 16 vCPUs (AMD EPYC).", "Together these used 33 vCPU-minutes."]}}